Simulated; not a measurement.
{"subject": "a clean grain boundary", "material": "HfO2 (monoclinic)", "boundary": "(210) twin boundary", "method": "Plane-wave PAW DFT in our DFT code, at 0 K, without vibrations or spin–orbit coupling. The cell is a periodic bicrystal of 156 atoms, with two equivalent boundaries about 15 Å apart. r²SCAN relaxed its atoms (to 0.01 eV/Å, from a shaken start in place of the program's test for saddles) and its third vector, with the other two held at r²SCAN's bulk lattice. The boundary's energy is the bicrystal's excess over the perfect crystal, on the same k-points in the plane. The work of separation is the energy to part one boundary into two faces in 2 times its repeat, so it has no plastic work and no larger reconstruction. The faces are as the cut leaves them, and may keep part of the boundary. They may also be rough, or rebuild within that repeat as they relax. r²SCAN relaxed the faces on a coarser mesh, and their energy is on one as fine as the bicrystal's. Wherever its k-points in the plane aren't the bicrystal's, the work counts from a further single point of the bicrystal on them. The values in HSE06 and PBEsol are single points on r²SCAN's structures, scaled evenly to each method's own bulk volume. The bicrystal's mesh has 7 k-points (5 in HSE06), a Gaussian smearing of 0.01 eV is extrapolated to none, and the smooth cutoff's middle is 540 eV in r²SCAN, 510 eV in HSE06 and 510 eV in PBEsol. The search for lower electronic states was on for these energies.", "search": "Potentials only proposed the structures. 2,432 trials, many with annealing, varied the grains' slide and the boundary's number of atoms, in repeats of up to 2 coincidence cells, at the crystal's own composition. Most ran on the learned potential NEP89, and the learned potential PET-MAD ranked the best. The first two searches, which were independent, did not end on the same energy. r²SCAN relaxed 4 candidates, and this is the lowest that ended soundly, or the simplest within 0.003 J/m² plus 0.7% of it. The cut is the weaker in r²SCAN of the two weakest that the potential found in 733 trials, in the boundary's own repeat and a larger one. It tried flat and wavy cuts, and others from annealing which side each atom goes to, on a fitted count of broken bonds.", "lab_check": "Too few measurements could be compared to pass or fail our energies of oxides' boundaries. The mean error of r²SCAN was 0.83 J/m² for 2 loosely measured polycrystals, MgO and Al₂O₃ (45% of their size). Two or three ordered boundaries stood for each.", "our_tests": "These are of samples from all our crystals. Of 62 boundaries searched again, about three times as long and from other seeds, 4 fell by 3 to 5% in energy and no other by over 1%. In 30, grains 1.7 times as thick changed the energy by 1.3% on average (at most 6.5%), and the excess volume by 0.03 Å (10% of its mean). Relaxing 13 again, with no symmetry and the program's own tolerances and test for saddles, left 12 within 0.5%, while one grain of the other transformed. On six, VASP's r²SCAN was within 3% of our DFT code's in the work of separation, and in the energy within 4%, or 0.003 J/m² for a twin of 0.02.", "doubts": ["Its work of separation is an upper bound, as a larger repeat or a further search may find a weaker cut.", "Some of these results are doubtful; see the notes after them."], "geometry": {"relation": "The upper grain is the lower one turned by 180° about the boundary's normal.", "disorientation_deg": 128, "lower_grain's_directions": {"x": "[001]"}, "r²SCAN_lattice_constants_A": [5.113, 5.182, 5.295], "r²SCAN_beta_deg": 99.5, "space_group": "P2₁/c", "in_series": ["twins by 180° about the boundary's normal"]}, "boundary_energy_J_m2": {"r²SCAN": 1.608, "HSE06": 1.634, "PBEsol": 1.514}, "work_of_separation_J_m2": {"r²SCAN": 2.16, "HSE06": 1.86, "PBEsol": 2.02}, "agreement": "The methods agree on the sign of the boundary's energy, and span 7% of r²SCAN's value. The methods agree on the sign of the work of separation, and span 14% of r²SCAN's value.", "r²SCAN_plain_faces": {"about": "r²SCAN relaxed the perfect crystal's slab, 14 Å thick or more and in its smallest repeat, at the flat cut on this plane that the potential found weakest. Where the grains' planes differ, it's the mean of their two slabs. Those faces may be polar, and then lie far above the reconstructed ones that a real crystal would have. The work to those faces is the work of that cleaving less the boundary's energy.", "work_of_cleaving_the_perfect_crystal_J_m2": 3.9, "work_of_separation_to_those_faces_J_m2": 2.3}, "r²SCAN_form": {"about": "A bond joins unlike atoms within 2.81 Å, so any between like atoms go uncounted. An atom is disturbed if its nearest shells, of twelve or more atoms, lie, as a root mean square, over a tenth of the shortest bond from their places in either grain. A hole's radius is the distance from its middle to the nearest nucleus. Counts are for one boundary.", "excess_volume_A3_per_A2": 0.06, "repeat_in_coincidence_cells": 1, "repeat's_area_A2": 61.0, "the_boundary's_plane_is": "no mirror or glide plane", "disturbed_atoms_per_nm2": 60.6, "net_bonds_missing_per_nm2": 3.3, "bonds_cut_in_separation_per_nm2": 19.7, "shortest_distances_A": {"bicrystal": {"Hf–Hf": 3.12, "Hf–O": 1.94, "O–O": 2.41}, "bulk": {"Hf–Hf": 3.31, "Hf–O": 2.04, "O–O": 2.53}}, "roomiest_hole's_radius_A": {"bicrystal": 2.1, "bulk": 2.03}}, "r²SCAN_sites": {"about": "The 12 most disturbed of the boundary's unlike sites, and then the bulk's. The bulk's charges and moments are each element's mean.", "columns": ["element", "height_over_the_boundary_A", "in_each_repeat", "bonds", "shortest_bond_A", "mean_bond_A", "voronoi_volume_A3", "bader_charge_e"], "rows": [["Hf", 0.39, 1, 6, 1.97, 2.08, 9.8, 2.61], ["O", -1.29, 1, 3, 1.94, 2.07, 13.0, -1.32], ["O", 0.76, 1, 4, 2.13, 2.23, 12.8, -1.39], ["Hf", -1.03, 1, 7, 2.02, 2.16, 9.4, 2.71], ["O", -0.77, 1, 4, 2.14, 2.19, 11.6, -1.38], ["O", 0.7, 1, 4, 2.08, 2.16, 11.6, -1.36], ["Hf", 0.44, 1, 6, 1.94, 2.08, 9.2, 2.6], ["Hf", 2.37, 1, 7, 2.05, 2.15, 9.3, 2.69], ["Hf", 0.67, 1, 7, 2.02, 2.27, 10.4, 2.74], ["O", -1.56, 1, 3, 2.02, 2.12, 13.1, -1.36], ["O", -1.26, 1, 3, 1.97, 2.04, 12.1, -1.3], ["O", 1.56, 1, 4, 2.08, 2.17, 11.5, -1.37], ["Hf", "bulk", null, 7, 2.04, 2.15, 9.2, 2.73], ["O", "bulk", null, 4, 2.14, 2.2, 12.2, -1.36], ["O", "bulk", null, 3, 2.04, 2.08, 13.2, -1.36]]}, "band_edges_eV": {"about": "The bicrystal's levels are of its sampled k-points alone, which can miss their extremes by tenths of an eV, and a level within about 0.05 eV of an edge can't be told from it. The grains' edges are the perfect crystal's, aligned by the potentials at the atoms in their middles, and where the grains differ, the edge nearer to midgap is taken, and their offset alone narrows the cell's gap. A level beyond its edge, or a gap wider than the crystal's, comes from that sampling or the thin grains, and means only that no level was found in the gap there.", "r²SCAN": {"gap": 4.26, "the_perfect_crystal's_gap": 4.59, "highest_filled_level_over_the_valence_edge": 0.0, "lowest_empty_level_over_the_conduction_edge": -0.03, "upper_grain's_edges_over_the_lower's": -0.29}, "HSE06": {"gap": 5.32, "the_perfect_crystal's_gap": 5.71, "highest_filled_level_over_the_valence_edge": 0.0, "lowest_empty_level_over_the_conduction_edge": -0.07, "upper_grain's_edges_over_the_lower's": -0.32}, "PBEsol": {"gap": 3.76, "the_perfect_crystal's_gap": 3.97, "highest_filled_level_over_the_valence_edge": -0.01, "lowest_empty_level_over_the_conduction_edge": 0.04, "upper_grain's_edges_over_the_lower's": -0.26}}, "r²SCAN_other_forms": [{"repeat_in_coincidence_cells": 1, "boundary_energy_J_m2": 1.626, "excess_volume_A3_per_A2": 0.12}, {"repeat_in_coincidence_cells": 2, "boundary_energy_J_m2": 1.702, "excess_volume_A3_per_A2": 0.25}], "r²SCAN_structure": {"about": "The relaxed bicrystal, in Cartesian Å. One boundary lies at z = 14.80, and the other at about -1.", "cell": [[5.295, 0.0, 0.0], [-0.841, 11.526, 0.0], [-1.461, 3.639, 29.609]], "atoms": ["O 3.61 0.96 0.06", "O 0.95 1.27 0.22", "O 4.02 6.54 0.29", "Hf 4.91 2.70 1.09", "Hf 1.31 8.99 1.25", "O -0.09 10.62 1.64", "O 2.24 5.27 1.76", "Hf 2.25 0.79 1.93", "O 4.81 4.45 2.21", "O 2.39 10.50 2.25", "O 1.31 2.60 2.34", "Hf 3.96 6.28 2.42", "O -0.07 8.01 2.51", "O 2.60 7.99 2.52", "O 3.93 1.79 2.61", "Hf 3.95 9.65 3.29", "Hf 1.30 4.35 3.36", "O 2.13 0.67 4.03", "O 0.08 5.99 4.12", "O 2.74 5.90 4.16", "Hf 1.36 7.68 4.29", "O 3.97 11.35 4.41", "O 0.46 9.50 4.49", "Hf 3.91 1.64 4.68", "O 2.58 3.42 4.79", "O -0.08 3.34 4.82", "O 3.11 8.71 4.90", "Hf 4.01 4.96 5.57", "Hf 0.44 11.23 5.60", "O 1.34 7.48 6.30", "O 0.06 1.31 6.39", "O 2.72 1.24 6.43", "Hf 1.34 3.01 6.51", "O 3.99 6.69 6.68", "O 0.47 4.83 6.79", "Hf 3.11 8.52 6.95", "O 1.74 10.28 7.04", "O -0.90 10.21 7.08", "O 3.11 4.05 7.17", "Hf 3.17 11.82 7.87", "Hf 0.45 6.57 7.89", "O 1.34 2.81 8.56", "O -0.76 8.18 8.65", "O 1.88 8.11 8.68", "Hf 0.54 9.89 8.78", "O 4.00 2.02 8.98", "O -0.36 11.70 9.06", "Hf 3.09 3.84 9.18", "O 1.72 5.63 9.31", "O 4.37 5.53 9.35", "O 2.33 10.86 9.44", "Hf 3.15 7.17 10.11", "Hf 0.51 1.88 10.18", "O 0.52 9.74 10.86", "O 1.85 3.54 10.94", "O 4.52 3.52 10.96", "Hf 0.49 5.25 11.05", "O 3.15 8.93 11.13", "O 1.22 12.55 11.22", "O -0.36 7.08 11.26", "Hf 2.20 10.74 11.54", "O 2.21 6.25 11.71", "O 3.70 12.44 11.83", "Hf 3.14 2.54 12.22", "Hf -0.46 8.83 12.37", "O 0.43 4.98 13.18", "O 3.51 10.25 13.25", "O 0.84 10.56 13.41", "O 1.65 1.88 13.52", "O 3.63 7.53 13.55", "O 3.09 4.26 13.62", "Hf 2.15 6.14 13.75", "Hf -0.76 11.91 13.78", "O 0.85 7.98 13.82", "O 4.37 2.25 14.03", "Hf -0.49 4.24 14.84", "Hf -0.59 7.51 15.20", "Hf 1.71 13.38 15.24", "O 2.97 11.71 15.43", "Hf 1.73 9.97 15.47", "O 3.55 5.81 15.50", "O 0.87 6.01 15.56", "O 0.27 11.95 15.68", "O 2.72 8.27 15.94", "O 1.10 3.01 16.14", "O -0.04 9.17 16.18", "O 3.79 3.09 16.36", "Hf -1.04 12.97 17.07", "Hf 2.34 6.51 17.17", "O 1.65 10.31 17.58", "O 3.57 5.11 18.02", "O 2.34 12.97 18.02", "Hf 2.36 3.44 18.03", "O 1.09 5.09 18.03", "O -1.03 11.21 18.09", "Hf -0.17 9.38 18.28", "O 3.82 7.65 18.39", "O 1.13 7.61 18.45", "O 0.60 2.34 18.63", "Hf 2.42 11.29 19.20", "Hf -0.29 6.01 19.23", "O 3.65 9.68 19.99", "O 1.00 9.78 20.01", "O 2.46 3.45 20.05", "Hf 2.38 7.98 20.21", "O -0.23 4.33 20.44", "O 3.27 6.20 20.54", "O 1.14 12.24 20.66", "Hf -0.21 14.03 20.69", "O -1.52 12.35 20.70", "O 0.63 6.95 20.85", "Hf -0.31 10.70 21.45", "Hf 3.30 4.46 21.63", "O 2.36 8.21 22.23", "O -0.78 2.81 22.38", "Hf 2.36 12.66 22.38", "O 1.85 2.93 22.42", "O -0.28 8.97 22.54", "O 3.23 10.84 22.64", "Hf 0.62 7.18 22.86", "O 0.53 11.72 23.02", "O 1.99 5.39 23.07", "O -0.66 5.48 23.08", "Hf 3.28 9.16 23.85", "Hf 0.57 3.88 23.87", "O 2.39 12.82 24.44", "O 1.87 7.56 24.63", "O -0.83 7.52 24.69", "Hf 3.16 5.79 24.79", "O -1.27 3.95 24.99", "O 1.90 10.08 25.04", "Hf 0.64 11.72 25.05", "O -0.19 13.72 25.05", "O -0.58 10.06 25.06", "O 1.34 4.85 25.50", "Hf 0.65 8.65 25.90", "Hf 3.20 13.72 26.01", "O -0.80 12.08 26.71", "O 3.03 6.00 26.89", "O 1.89 12.15 26.93", "O 0.27 6.89 27.14", "O 1.88 14.74 27.40", "O 2.12 9.15 27.52", "O -0.56 9.35 27.58", "Hf 1.26 5.20 27.60", "O 0.02 3.46 27.64", "Hf 0.44 13.31 27.83", "Hf 3.58 7.65 27.88", "Hf -1.82 10.93 28.23", "O -1.37 12.91 29.04", "O 2.14 7.18 29.25", "Hf 2.91 14.78 29.30", "Hf 0.85 9.02 29.33", "O -0.10 10.90 29.46", "O -0.64 7.63 29.53", "O 1.34 13.28 29.56"]}, "notes_on_the_results": {"doubts": ["Few or none of the search's random starts led straight to this form, so a lower one may well exist."]}, "run_times": ["search for the boundary's low forms, on the learned potential NEP89 (in LAMMPS) and the learned potential PET-MAD, 5 runs: 1,267 to 1,751 s each on 16 vCPUs (AMD EPYC, Intel Xeon).", "r²SCAN relaxation of the bulk, in our DFT code (12 atoms): 27 s on 16 vCPUs (AMD EPYC).", "r²SCAN relaxation of one form of the boundary, with single points of it and of the perfect crystal, in our DFT code, 3 runs (156 to 168 atoms): 155 to 193 s each on 16 vCPUs (AMD EPYC).", "r²SCAN relaxation of one form of the boundary, with single points of it and of the perfect crystal, in our DFT code (336 atoms): 289 s on 32 vCPUs (AMD EPYC).", "choice of the supercell (312 atoms): 1 s on 16 vCPUs (AMD EPYC).", "r²SCAN relaxation of the boundary's supercell, in our DFT code, 2 runs (312 atoms): 55 to 117 s each on 16 vCPUs (AMD EPYC).", "search for the weakest cut, on the learned potential PET-MAD, 2 runs (156 to 312 atoms): 260 to 632 s each on 16 vCPUs (AMD EPYC).", "r²SCAN relaxation and single point of the cleaved cell, in our DFT code, 2 runs (156 atoms): 380 to 386 s each on 32 vCPUs (AMD EPYC).", "r²SCAN single points of the bicrystal and the perfect crystal, in our DFT code (156 atoms): 422 s on 16 vCPUs (AMD EPYC).", "search for the weakest cut, by annealing on broken bonds and then on the learned potential PET-MAD, 2 runs (156 to 312 atoms): 607 to 2,062 s each on 16 vCPUs (AMD EPYC).", "r²SCAN relaxation and single point of the cleaved cell, in our DFT code, 3 runs (84 to 312 atoms): 18 to 79 s each on one H100.", "r²SCAN single point of the bicrystal, on the k-points of its wider cleaved cell, in our DFT code (156 atoms): 25 s on one H100.", "HSE06 relaxation of the bulk, in our DFT code (12 atoms): 187 s on 16 vCPUs (AMD EPYC).", "HSE06 single points of the bicrystal and the perfect crystal, in our DFT code (156 atoms): 128 s on one H200.", "HSE06 single point of the cleaved cell, in our DFT code (312 atoms): 295 s on one H100.", "HSE06 single point of the bicrystal, on the k-points of its wider cleaved cell, in our DFT code (156 atoms): 96 s on one H100.", "PBEsol relaxation of the bulk, in our DFT code (12 atoms): 27 s on 16 vCPUs (AMD EPYC).", "PBEsol single points of the bicrystal and the perfect crystal, in our DFT code (156 atoms): 212 s on 16 vCPUs (Intel Xeon).", "PBEsol single point of the cleaved cell, in our DFT code (312 atoms): 31 s on one H100.", "PBEsol single point of the bicrystal, on the k-points of its wider cleaved cell, in our DFT code (156 atoms): 18 s on one H100.", "r²SCAN single points of the bicrystal and the perfect crystal, in our DFT code, 2 runs (168 to 336 atoms): 444 to 1,187 s each on 32 vCPUs (AMD EPYC).", "search for the perfect crystal's weakest flat cut, on the learned potential PET-MAD (84 atoms): 129 s on 8 vCPUs (Intel Xeon)."]}